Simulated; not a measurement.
{"formula": "LaCoTeO6", "space_group": "P312", "property": "orbital make-up of the electronic states", "method": {"name": "r²SCAN+U (U = 2.3 eV on Co), with Löwdin's projections of the states", "program": "our DFT code", "known_error": "In our tests on eleven compounds of Cr to Ni, VASP's U, which acts on other orbitals than our DFT code's, gave the d states 1 to 9 points more of the valence edge, in one made the lowest empty state another band's, and moved the d states' centre up by up to 0.4 eV and the anion's p down by up to 0.6 in the five where those were compared, while another choice of orbitals often changes a share by 10 to 60% of itself."}, "notes": ["Our DFT code projects the states on free atoms' orbitals, made orthogonal by Löwdin's method, and our own script averages over energy, so counts and shares are approximate.", "A shell's centre is the mean energy of the middle 80% of its filled states, over all its element's atoms, and its marks are the means around their 10% and 90% points. Its count includes its share of the bonds, so a formally empty shell has one too.", "What a shell has below the lowest energy that is counted, as in the 2s bands of N, O and F, is left out, so its count can be short.", "Energies are from the valence-band top, and states are counted down to −12 eV, or −17 for Te 5s. A shell may have gaps between its marks, so its centre is a mean and needn't be a level. Weight in a distant band can pull a mark far out, and the centre too.", "The U lowers the filled states of the shell that it acts on and raises the empty ones, so these figures depend on its size.", "The shares of the highest filled and the lowest empty state are means over any states that are degenerate with them. Those within 0.3 eV can differ, since a flatter band nearby can outweigh that state.", "The rest of the states lies in shells that aren't named, such as most elements' outer s, or in no orbital, as between the atoms. Most metals' empty p shells aren't projected on, so their neighbours' counts and shares take in part of that weight.", "The d shell of La is wide enough to take in part of the neighbours' states, so its weight in the filled states can be too high.", "The f shell of La is empty in the free atom, so its count is mixed in from other states, and its weight in the filled states depends much on the projection.", "These states are calculated without spin–orbit coupling, which would split Te 5p.", "The remaining notes are on the crystal's structure and ground state.", "In a compound of low-spin Fe, Co or Ni without moments, the gap in r²SCAN+U can be too wide as well as too narrow."], "structure": {"cell": {"a": 5.055, "c": 5.265}, "sites": [["La", "1a", 0, 0, 0], ["Co", "1d", "1/3", "2/3", 0.5], ["Te", "1f", "2/3", "1/3", 0.5], ["O", "6l", 0.0017, 0.3734, 0.7042]], "relaxed_in": "r²SCAN+U (U = 2.3 eV on Co)", "starting_structure": "a calculated one from the Alexandria database"}, "values": {"filled_shells": {"La 5d": {"electrons_per_atom": 1.0, "centre_eV": -3.2, "lower_mark_eV": -5.9, "upper_mark_eV": -1.0}, "La 4f": {"electrons_per_atom": 0.2, "centre_eV": -2.03, "lower_mark_eV": -4.8, "upper_mark_eV": -0.4}, "Co 3d": {"electrons_per_atom": 7.1, "centre_eV": -1.83, "lower_mark_eV": -4.4, "upper_mark_eV": -0.2}, "Te 5s": {"electrons_per_atom": 0.7, "centre_eV": -9.3, "lower_mark_eV": -10.3, "upper_mark_eV": -7.4}, "Te 5p": {"electrons_per_atom": 1.2, "centre_eV": -5.52, "lower_mark_eV": -6.0, "upper_mark_eV": -3.2}, "O 2p": {"electrons_per_atom": 4.9, "centre_eV": -2.71, "lower_mark_eV": -5.5, "upper_mark_eV": -0.8}}, "shares_within_0.3_eV_of_the_valence_band_top_percent": {"O 2p": 52, "Co 3d": 44, "La 4f": 1, "La 5d": 1, "the rest": 1}, "shares_within_0.3_eV_of_the_conduction_band_bottom_percent": {"Co 3d": 65, "O 2p": 22, "La 5d": 4, "Te 5p": 2, "La 4f": 1, "the rest": 6}, "shares_of_the_highest_filled_state_percent": {"O 2p": 59, "Co 3d": 38, "La 4f": 1, "the rest": 1}, "shares_of_the_lowest_empty_state_percent": {"Co 3d": 68, "O 2p": 18, "La 5d": 5, "Te 5p": 2, "the rest": 7}}, "ground_state": {"method": "r²SCAN+U", "program": "our DFT code", "energy_above_hull_meV_per_atom": 0, "magnetic_order": "none"}, "run_times": {"this_property": ["Our DFT code, r²SCAN+U single point with density of states (9 atoms, 180 k-points, 1,859-point k-mesh for the density of states): 19 s on 16 vCPUs (AMD EPYC)."]}}